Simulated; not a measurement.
{"formula": "PdPt5Zn2", "space_group": "Pbam", "property": "relaxed structure and formation energy", "method": {"name": "r²SCAN", "program": "our DFT code", "known_error": "On alloys and other crystals with few anions or none in our tests, it missed measured formation enthalpies by 0.05 eV per atom and volumes by 1.5% on average. Its competing phases and elements may have used any of our builds. Put on one zero, their energies agreed within 0.13 meV per atom in nine of ten, but about one magnetic run in fifty ended in another state."}, "notes": ["A learned potential took the relaxation's first steps, and DFT finished it. No distortion of lower symmetry was looked for, except any that an order of spins or orbitals brings, so the crystal may be unstable against one.", "The values with spin–orbit coupling rest on a further run, with no atom moved. All the others leave it out. In our tests on six compounds, our DFT code and VASP differed by 0.01 eV per atom on average in the coupling's effect on the formation energy.", "The hull is built from a list of measured and predicted phases of these elements, in the same method. Most of those were relaxed by a learned potential and then loosely by DFT, which in a few left the potential's cell as it was.", "In our tests the cohesive energies of 22 transition metals missed by 0.4 eV per atom on average, and a compound carries its elements' errors in proportion.", "The states at the Fermi level are averaged over about 0.1 eV.", "A label such as Pt1 counts that element's sites, in the structure's order.", "The formation energy is relative to fcc Pd (ferromagnetic in r²SCAN, unlike the real metal; the moments lower that metal by about 10 meV per Pd atom), fcc Pt and hcp Zn.", "Our list of phases has no other structure of this formula, so none was compared."], "structure": {"cell": {"a": 5.497, "b": 10.985, "c": 3.905}, "sites": [["Pd", "2a", 0, 0, 0], ["Pt", "2c", 0, 0.5, 0], ["Pt", "4g", 0.0079, 0.2514, 0], ["Pt", "4h", 0.2474, 0.626, 0.5], ["Zn", "4h", 0.2446, 0.8767, 0.5]], "relaxed_in": "r²SCAN", "before_relaxation": {"source": "a calculated one from the Alexandria database", "space_group": "Pbam", "cell": {"a": 5.554, "b": 11.097, "c": 3.927}, "sites": [["Pd", "2a", 0, 0, 0], ["Pt", "2c", 0, 0.5, 0], ["Pt", "4g", 0.0066, 0.251, 0], ["Pt", "4h", 0.2472, 0.6259, 0.5], ["Zn", "4h", 0.2451, 0.8763, 0.5]]}}, "values": {"formation_energy_eV_per_atom": -0.357, "energy_above_hull_meV_per_atom": 12, "cohesive_energy_eV_per_atom": 4.79, "band_gap_eV": 0.0, "states_at_fermi_level_per_eV_per_atom": 0.98, "unenhanced_sommerfeld_coefficient_mJ_per_K2_per_mol_of_atoms": 2.31, "density_g_per_cm3": 17.08, "volume_Å3_per_atom": 14.74, "magnetic_order": "none", "formation_energy_with_spin_orbit_eV_per_atom": -0.339, "band_gap_with_spin_orbit_eV": 0.0, "states_at_fermi_level_with_spin_orbit_per_eV_per_atom": 0.96, "dimensions_of_bonding": 3, "is_polar": false, "nearest_neighbours_Å": {"Pd–Zn": 2.73, "Pt–Pt": 2.73, "Pt–Zn": 2.73}, "neighbours": {"Pd": "4 Zn at 2.73 Å and 8 Pt (2 at 2.75, 2 at 2.76 and 4 at 2.77 Å) [cuboctahedron]", "Pt1": "6 Pt (2 at 2.73 and 4 at 2.75 Å), 2 Pd at 2.75 Å and 4 Zn at 2.76 Å [cuboctahedron]", "Pt2": "7 Pt at 2.73 to 2.76 Å, 4 Zn (2 at 2.75 and 2 at 2.78 Å) and 1 Pd at 2.76 Å [cuboctahedron]", "Pt3": "4 Zn at 2.73 to 2.76 Å, 6 Pt (2 at 2.74, 2 at 2.75 and 2 at 2.76 Å) and 2 Pd at 2.77 Å [cuboctahedron]", "Zn": "2 Pd at 2.73 Å and 10 Pt at 2.73 to 2.78 Å [cuboctahedron]"}, "shortest_distances_of_other_pairs_Å": {"Zn–Zn": 3.82, "Pd–Pd": 3.9}, "lowest_mixture_of_other_formulas": [{"formula": "Pt3Zn", "space_group": "Pm-3m", "share_of_atoms": 0.611, "formation_energy_eV_per_atom": -0.364, "structure_is_from": "the Materials Project"}, {"formula": "PdPt12Zn3", "space_group": "P4/mmm", "share_of_atoms": 0.222, "formation_energy_eV_per_atom": -0.296, "structure_is_from": "Alexandria"}, {"formula": "Pd2Zn", "space_group": "Pnma", "share_of_atoms": 0.167, "formation_energy_eV_per_atom": -0.48, "structure_is_from": "the Materials Project"}], "energy_above_that_mixture_meV_per_atom": 12}, "notes_on_the_results": {"notes": ["The relaxed crystal is itself among the listed phases, one from Alexandria.", "No lower state came from starting with parallel or opposed spins."]}, "run_times": {"relaxation_and_ground_state": ["The learned potential PET-MAD, first guess at the structure, which DFT may not use (16 atoms): 14 s on 4 vCPUs (AMD EPYC).", "Our DFT code, r²SCAN single point, 5 runs (16 atoms): from 18 s (140 k-points, light settings) to 31 s (48 k-points, spin-polarised) on 4 vCPUs, summing to 2.2 min.", "Our DFT code, r²SCAN single point, 18 runs: from 8 s (16 atoms, 140 k-points, spin-polarised, light settings) to 37 s (32 atoms, 84 k-points, spin-polarised, light settings) on 16 vCPUs, summing to 4.5 min.", "Our DFT code, r²SCAN relaxation, 2 runs (16 atoms): 14 s (180 k-points, 5 steps) and 16 s (378 k-points, 4 steps) on 16 vCPUs (AMD EPYC).", "Our DFT code, r²SCAN single point with band energies (16 atoms, 180 k-points, bands at 183 k-points): 39 s on 16 vCPUs (Intel Xeon).", "Our DFT code, r²SCAN single point with density of states (16 atoms, 108 k-points, 864-point k-mesh for the density of states): 13 s on 16 vCPUs (AMD EPYC).", "Our DFT code, r²SCAN+SOC single point with density of states (16 atoms, 108 k-points, 864-point k-mesh for the density of states): 2.6 min on 16 vCPUs (Intel Xeon).", "Together these used 2.4 vCPU-hours."]}}